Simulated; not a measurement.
{"formula": "Hf4VZn3", "space_group": "P4/mmm", "property": "magnetocrystalline anisotropy and orbital moments", "method": {"name": "r²SCAN with spin–orbit coupling, in the projected form, by second variation, summed by tetrahedra", "program": "dft", "known_error": "On 20 ferromagnetic metals in our tests, given their measured structures and orders, it had the measured easy direction for 16 and the anisotropy constant within a factor of two for 10, but another order can reverse its sign. r²SCAN has no unique form for spins that can tilt. On 60 random magnets with small cells, in the DFT code but with smearing, older PAW data and coarser k-meshes, the spin–orbit part in its multicollinear form, which we trust less, differed from the projected form's by a median of 21%, and had the other sign for 6. In the projected form, second variation came within 10% of self-consistent runs for 56 of the 58 of those that had both."}, "notes": ["In the calculated order, spins are opposed in all of the V–V pairs at 3.30 Å and in none at 4.67 Å. The real crystal's pattern can be another.", "With so heavy an element, second variation can be a third off a self-consistent result.", "The anisotropy is for 0 K, and includes the dipolar energy. We haven't tested the orbital moments against measurements.", "The remaining notes are on the crystal's structure and ground state.", "r²SCAN can give a metal moments that are too large, or that the real one lacks, and can choose the wrong order."], "values": {"anisotropy_constant_MJ_per_m3": 2.66, "anisotropy_energy_meV_per_magnetic_atom": 2.4, "easy_axis": "c", "direction_is_clear_of_the_k_point_error": true, "orbital_moments_μB": {"spins along c": {"V": -0.147}, "spins along a": {"V": -0.107}}}, "structure": {"cell": {"a": 3.3, "c": 13.185}, "sites": [["Hf", "2g", 0, 0, 0.1272], ["Hf", "2g", 0, 0, 0.3764], ["V", "1c", 0.5, 0.5, 0], ["Zn", "1d", 0.5, 0.5, 0.5], ["Zn", "2h", 0.5, 0.5, 0.2522]], "relaxed_in": "r²SCAN", "starting_structure": "a calculated one from the Alexandria database"}, "ground_state": {"method": "r²SCAN", "program": "dft", "energy_above_hull_meV_per_atom": 0, "magnetic_order": "antiferromagnetic"}, "notes_on_the_results": {"notes": ["Spin–orbit coupling is added to the collinear state by second variation. In r²SCAN the spin moments within atomic spheres are V ±2.20 μB.", "The easy axis is c. Spins at right angles to it, along a, cost 2.38 meV per magnetic atom more, so K = 2.66 MJ/m³, to within about 0.13 from the k-points and how they are summed.", "In meV per magnetic atom, the energy along a less that along c is made of +2.60 from spin–orbit coupling in second variation with smearing, −0.24 from removing the smearing and +0.02 from the dipolar fields between the atoms (without a sample's shape). Half the change in each element's spin–orbit energy is Hf +2.40, V −0.01, Zn +0.04. That splits what two elements cause together equally between them, and would add up to the first part if second order were exact.", "Orbital moments are means over a site's atoms, projected on orthogonalised (Löwdin) atomic orbitals, in second variation, and positive where parallel to the atom's spin.", "The dipolar part is summed over the spin density of the run without spin–orbit coupling. It leaves out each atom's field on itself, taking an atom to be all the points that lie nearest to it.", "In its projected form, r²SCAN sees the spin density only along the direction that is being tested, so a tilt of the spins away from that direction has no exchange field.", "The finest k-mesh has 1,024 points. The directions' energies are summed on it by tetrahedra, which have no smearing but converge more slowly with the k-mesh. The density, the spin and orbital moments and the elements' shares have a Gaussian smearing of 0.1 eV. The PAW data and the cutoff, of 429 eV, are the defaults of the DFT code."]}, "run_times": {"this_property": ["r²SCAN single point (16 atoms, 128 k-points, spin-polarised): 20 s on 8 vCPUs (Intel Xeon).", "NumPy and SciPy, dipolar sum over the spin density: 6 s on 8 vCPUs (Intel Xeon).", "r²SCAN single point with force-theorem magnetic anisotropy, continued from the converged state, 2 runs (16 atoms, 128 k-points, spin-polarised): 88 s and 3.4 min (1,024-point k-mesh for the non-self-consistent bands) on 8 vCPUs (Intel Xeon).", "Together these used 43 vCPU-minutes."]}}